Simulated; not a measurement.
{"formula": "SiI2Br", "space_group": "C2/m", "property": "band gap", "method": {"name": "HSE06, without phonons or spin–orbit coupling, but for the values that name the coupling", "program": "dft", "known_error": ""}, "notes": ["HSE06's band edges were sought on its k-mesh, at points where the ground state's bands lie at or near their edges, and where its own levels pointed to a narrower gap. So a place that symmetry doesn't fix is usually taken from those bands, and is only rough.", "The change that spin–orbit coupling makes to the gap is from HSE06 made self-consistent with it.", "Coordinates of k are in the reciprocal axes of the conventional cell."], "structure": {"cell": {"a": 6.836, "b": 12.452, "c": 7.51, "beta": 103.66}, "sites": [["Si", "4i", 0.0462, 0, 0.1598], ["I", "8j", 0.2445, 0.1612, 0.2588], ["Br", "4i", 0.2344, 0, 0.7413]], "relaxed_in": "r²SCAN+rVV10", "starting_structure": "a calculated one, made by putting other elements into a structure from the Materials Project or the Crystallography Open Database and relaxing it with the learned potential PET-OMat"}, "values": {"band_gap_eV": 3.98, "gap_type": "indirect", "valence_top_at": "zone-boundary point k = (0, 1, 0)", "conduction_bottom_at": "near k = (0.64, 0, −0.05)", "least_direct_gap_eV": 4.09, "least_direct_gap_at": "near k = (0.33, 1, 0)", "band_gap_with_spin_orbit_eV": 3.72, "least_direct_gap_with_spin_orbit_eV": 3.84}, "ground_state": {"method": "r²SCAN+rVV10", "program": "dft", "energy_above_hull_meV_per_atom": 8, "band_gap_eV": 3.34, "band_gap_with_spin_orbit_eV": 3.12, "magnetic_order": "none"}, "run_times": {"this_property": ["HSE06 single point with band energies, 2 runs (8 atoms): 12 s (3×3×3 k-mesh, bands at 8 k-points) and 17 s (18 k-points, bands at 3 k-points) on 16 vCPUs (Intel Xeon).", "HSE06+SOC single point with band energies (8 atoms, 18 k-points, bands at 3 k-points): 2.0 min on 16 vCPUs (Intel Xeon).", "Together these used 40 vCPU-minutes."]}}